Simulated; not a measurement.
{"material": "amorphous Ga₀.₆Ti₀.₄O₁.₄₆N₀.₁₆ on 4H-SiC", "family": "amorphous insulators on GaN and silicon carbide", "design": {"channel": "4H-SiC", "host": "Ga", "guest": "Ti", "share": 0.4, "nitrogen": 0.1}, "what": "one cell of amorphous Ga₀.₆Ti₀.₄O₁.₄₆N₀.₁₆", "formula": "Ga27Ti18N7O66", "method": "Quenched from the melt with the learned potential PET-MAD, which also gave the vibrations, and relaxed with its cell in r²SCAN (our DFT code). The gap with vibrations is from one snapshot, so its difference from the gap at rest is noisy. A gap is at Γ. It passes over one filled level for every 20 anions, and up to as many empty ones that are spread over fewer than ten atoms. The optical permittivity is from r²SCAN in VASP.", "check_against_measurements": {"summary": "Barriers for holes were compared with 18 photoemission values from three groups, mostly of simple oxides on GaN. A change of insulator within one group's values was 0.63 eV off, against 1.03 eV for predicting no change, but among the metal oxides alone it was hardly better than predicting no change. Barriers for electrons failed the same check (1.6 eV off, no better than no change), and oxynitrides, the interface's own dipole and the other properties are unchecked.", "properties": {"barrier for holes": {"bar": "missed, with an error in a change of 0.63 eV, where 0.5 was allowed and predicting no change gives 1.03", "least_change_taken_as_resolved": "0.65 eV"}}, "failed": {"barrier for electrons": "an error in a change of 1.63 eV, against a bar of 0.50 and 1.60 for predicting no change"}}, "known_limit": "Against 12 measured cases on GaN and SiC, ten of this method's conduction edges were within about 0.8 eV, as often high as low. MgO's was about 3 eV too low, and that of an oxide of Al and Ti 1.5 eV too high. So a change in the barrier for electrons between insulators was no better than predicting none.", "caveats": ["By our own rule, a cell is partly crystallised if its cations' strongest Bragg peak is over half a perfect crystal's. Glassy ones have 0.15 to 0.4 of it, and some lie between.", "The hybrid's gaps of these glasses can miss those of real films by about 2 eV either way. Silica's is 9.9 eV against a measured 8.9 (Afanas'ev and Stesmans, 2000), and MgO's barriers on GaN are 2.3 eV for holes and 0.1 for electrons, against a measured 1.2 and 2.8 (Supardan and colleagues, 2019)."], "quench_ps": 15.3, "partly_crystallised": false, "density_g_cm3": 4.307, "optical_permittivity_zz": 4.181, "gap_ev": {"r2scan": 3.097, "hse06": 4.192, "dielectric_dependent_pbe0": 4.856, "dielectric_dependent_pbe0_with_vibrations": 4.869}, "cations": {"Ga": {"anions_around": 4.296, "median_bond_angstrom": 1.885}, "Ti": {"anions_around": 5.389, "median_bond_angstrom": 1.949}}, "largest_force_left_ev_angstrom": 0.048, "structure_from_learned_potential": {"lattice_angstrom": [[11.421, 0.0, 0.0], [0.0, 11.421, 0.0], [0.0, 0.0, 11.421]], "sites_fractional": [["O", 0.2423, 0.4601, 0.3133], ["O", 0.4959, 0.0077, 0.4913], ["N", 0.8275, 0.6586, 0.3417], ["O", 0.3725, 0.6255, 0.1326], ["O", 0.2646, 0.6312, 0.5586], ["O", 0.1538, 0.2816, 0.0967], ["O", 0.1703, 0.6755, 0.3161], ["Ti", 0.6891, 0.2548, 0.4454], ["O", 0.3266, 0.1608, 0.2138], ["O", 0.834, 0.9781, 0.2431], ["O", 0.2954, 0.2136, 0.8716], ["N", 0.7805, 0.6414, 0.5775], ["O", 0.5416, 0.4379, 0.9839], ["O", 0.9688, 0.4197, 0.9526], ["Ga", 0.6349, 0.9778, 0.4139], ["O", 0.227, 0.8619, 0.5094], ["Ti", 0.233, 0.7746, 0.6364], ["Ga", 0.7124, 0.5639, 0.4298], ["O", 0.1746, 0.4302, 0.555], ["Ti", 0.745, 0.137, 0.1769], ["O", 0.8835, 0.2712, 0.7478], ["Ti", 0.9141, 0.7009, 0.4661], ["Ti", 0.9963, 0.9542, 0.2595], ["Ga", 0.8267, 0.3907, 0.2462], ["Ti", 0.926, 0.1902, 0.6022], ["O", 0.6518, 0.1254, 0.3526], ["Ga", 0.3649, 0.7705, 0.0637], ["O", 0.8369, 0.8317, 0.8153], ["O", 0.633, 0.006, 0.1313], ["Ga", 0.4589, 0.1596, 0.5527], ["Ga", 0.2736, 0.0182, 0.1701], ["Ga", 0.0057, 0.4373, 0.5601], ["O", 0.9861, 0.9717, 0.902], ["O", 0.1705, 0.6585, 0.7541], ["Ti", 0.263, 0.3031, 0.2201], ["Ti", 0.5263, 0.7262, 0.3665], ["Ga", 0.8116, 0.4565, 0.9725], ["O", 0.4705, 0.0695, 0.6976], ["N", 0.2262, 0.7848, 0.9698], ["O", 0.1813, 0.9344, 0.2696], ["Ti", 0.7223, 0.945, 0.7999], ["O", 0.7414, 0.3258, 0.9114], ["Ga", 0.2392, 0.8165, 0.3586], ["N", 0.7557, 0.1951, 0.5852], ["O", 0.7663, 0.0988, 0.8211], ["Ga", 0.2887, 0.8818, 0.8438], ["O", 0.5601, 0.2514, 0.8089], ["O", 0.8441, 0.1329, 0.0574], ["O", 0.558, 0.5563, 0.492], ["Ti", 0.5169, 0.9764, 0.0151], ["Ga", 0.8012, 0.5426, 0.7113], ["Ga", 0.2468, 0.5077, 0.6922], ["Ga", 0.6424, 0.7219, 0.6255], ["O", 0.7652, 0.9305, 0.4976], ["O", 0.77, 0.7556, 0.0849], ["O", 0.144, 0.5443, 0.0715], ["O", 0.6522, 0.2559, 0.1281], ["Ti", 0.5354, 0.4465, 0.6085], ["O", 0.7959, 0.587, 0.8723], ["O", 0.0221, 0.5773, 0.4772], ["Ga", 0.9901, 0.8971, 0.7486], ["Ga", 0.1917, 0.2648, 0.5358], ["O", 0.3519, 0.3895, 0.1261], ["O", 0.7388, 0.4112, 0.3855], ["O", 0.9359, 0.0315, 0.6656], ["O", 0.3045, 0.1685, 0.5662], ["Ga", 0.2353, 0.5779, 0.2027], ["Ga", 0.0277, 0.3543, 0.8049], ["O", 0.952, 0.4803, 0.7036], ["O", 0.1626, 0.4521, 0.8239], ["O", 0.0318, 0.1073, 0.2319], ["O", 0.6413, 0.9253, 0.9256], ["O", 0.9657, 0.8158, 0.6056], ["Ti", 0.0816, 0.8789, 0.997], ["O", 0.9933, 0.377, 0.2386], ["Ga", 0.7236, 0.8807, 0.1801], ["O", 0.5703, 0.6261, 0.7334], ["Ti", 0.72, 0.2605, 0.7358], ["O", 0.3874, 0.7683, 0.3199], ["O", 0.0082, 0.8602, 0.1306], ["Ti", 0.431, 0.1455, 0.837], ["O", 0.3441, 0.5864, 0.8953], ["O", 0.6289, 0.8771, 0.6897], ["O", 0.3986, 0.92, 0.1257], ["Ti", 0.5986, 0.2934, 0.9789], ["O", 0.8302, 0.2317, 0.2873], ["Ga", 0.4779, 0.9147, 0.6276], ["O", 0.0739, 0.2599, 0.6516], ["O", 0.5112, 0.1382, 0.9876], ["Ga", 0.7536, 0.6297, 0.1954], ["O", 0.6915, 0.4211, 0.6866], ["Ga", 0.0498, 0.4101, 0.0899], ["O", 0.1537, 0.8905, 0.7492], ["O", 0.1799, 0.025, 0.0326], ["N", 0.7974, 0.4932, 0.1267], ["N", 0.3777, 0.8082, 0.7184], ["O", 0.39, 0.9926, 0.8964], ["O", 0.4863, 0.7782, 0.9608], ["O", 0.6085, 0.6206, 0.2764], ["Ga", 0.9044, 0.1214, 0.911], ["Ga", 0.4582, 0.6925, 0.824], ["Ti", 0.1602, 0.6244, 0.9078], ["Ga", 0.4038, 0.5017, 0.0236], ["O", 0.1576, 0.2553, 0.3736], ["Ga", 0.8503, 0.725, 0.9389], ["O", 0.9424, 0.3157, 0.4789], ["N", 0.5466, 0.2969, 0.5236], ["Ti", 0.0031, 0.2242, 0.3355], ["O", 0.0144, 0.7249, 0.9354], ["O", 0.3951, 0.4494, 0.6746], ["O", 0.9674, 0.0965, 0.453], ["Ti", 0.9163, 0.9504, 0.5163], ["Ga", 0.1859, 0.5568, 0.436], ["O", 0.9778, 0.854, 0.3911], ["O", 0.6245, 0.8516, 0.3083], ["Ga", 0.1751, 0.1768, 0.9698], ["O", 0.5372, 0.7835, 0.5174], ["O", 0.0406, 0.2057, 0.8898]]}, "structure_after_r2scan": {"lattice_angstrom": [[11.673, 0.062, 0.204], [0.062, 11.363, -0.162], [0.204, -0.162, 11.336]], "sites_fractional": [["O", 0.2355, 0.4635, 0.308], ["O", 0.5117, 0.0043, 0.4991], ["N", 0.8268, 0.6519, 0.3447], ["O", 0.3666, 0.6286, 0.1323], ["O", 0.2662, 0.633, 0.5539], ["O", 0.1492, 0.2865, 0.0964], ["O", 0.1738, 0.6828, 0.3196], ["Ti", 0.6905, 0.259, 0.458], ["O", 0.3201, 0.1633, 0.2036], ["O", 0.8354, 0.9849, 0.2373], ["O", 0.2998, 0.2168, 0.8803], ["N", 0.7785, 0.639, 0.5826], ["O", 0.5391, 0.4369, 0.9821], ["O", 0.9643, 0.4146, 0.955], ["Ga", 0.6515, 0.9861, 0.4201], ["O", 0.2275, 0.8667, 0.5157], ["Ti", 0.2362, 0.7744, 0.6383], ["Ga", 0.7089, 0.5629, 0.4348], ["O", 0.1745, 0.4322, 0.5506], ["Ti", 0.7479, 0.141, 0.1686], ["O", 0.8889, 0.2503, 0.7591], ["Ti", 0.9111, 0.6973, 0.4675], ["Ti", 0.9943, 0.9614, 0.2623], ["Ga", 0.8251, 0.3932, 0.2464], ["Ti", 0.9334, 0.1871, 0.6007], ["O", 0.6617, 0.1321, 0.359], ["Ga", 0.3592, 0.7743, 0.0656], ["O", 0.8395, 0.826, 0.8139], ["O", 0.6325, 0.0114, 0.1347], ["Ga", 0.4583, 0.1571, 0.5552], ["Ga", 0.2639, 0.0204, 0.1687], ["Ga", 0.0096, 0.435, 0.5559], ["O", 0.9815, 0.9746, 0.8986], ["O", 0.1759, 0.6555, 0.7541], ["Ti", 0.2587, 0.307, 0.2146], ["Ti", 0.5285, 0.7488, 0.3606], ["Ga", 0.8096, 0.4532, 0.9731], ["O", 0.4393, 0.0693, 0.6966], ["N", 0.2252, 0.7878, 0.971], ["O", 0.1757, 0.9382, 0.2731], ["Ti", 0.7203, 0.9336, 0.8043], ["O", 0.7386, 0.3224, 0.9108], ["Ga", 0.2405, 0.8249, 0.3609], ["N", 0.7715, 0.1973, 0.5849], ["O", 0.7593, 0.087, 0.8116], ["Ga", 0.289, 0.8873, 0.8482], ["O", 0.5635, 0.243, 0.81], ["O", 0.8379, 0.1355, 0.0402], ["O", 0.5672, 0.5363, 0.5132], ["Ti", 0.5166, 0.9776, 0.022], ["Ga", 0.8044, 0.5394, 0.7121], ["Ga", 0.2437, 0.5051, 0.6907], ["Ga", 0.6358, 0.7115, 0.6301], ["O", 0.769, 0.9317, 0.5079], ["O", 0.7743, 0.7552, 0.0869], ["O", 0.139, 0.5491, 0.0703], ["O", 0.6515, 0.2599, 0.1307], ["Ti", 0.5372, 0.445, 0.6334], ["O", 0.7991, 0.5844, 0.8749], ["O", 0.021, 0.5756, 0.4757], ["Ga", 0.9927, 0.8962, 0.7461], ["Ga", 0.1945, 0.2654, 0.522], ["O", 0.3463, 0.3904, 0.117], ["O", 0.7393, 0.4076, 0.3899], ["O", 0.951, 0.0315, 0.6603], ["O", 0.3167, 0.1777, 0.5092], ["Ga", 0.2302, 0.5809, 0.1997], ["Ga", 0.0306, 0.3509, 0.8046], ["O", 0.949, 0.4684, 0.7025], ["O", 0.1577, 0.4504, 0.8215], ["O", 0.0337, 0.1085, 0.2206], ["O", 0.6422, 0.9166, 0.9354], ["O", 0.9695, 0.8127, 0.6027], ["Ti", 0.078, 0.8842, 0.9908], ["O", 0.9885, 0.3863, 0.239], ["Ga", 0.7282, 0.889, 0.1736], ["O", 0.5635, 0.6159, 0.7383], ["Ti", 0.7171, 0.2562, 0.7369], ["O", 0.3896, 0.7861, 0.3187], ["O", 0.0103, 0.8669, 0.1289], ["Ti", 0.4307, 0.1442, 0.8446], ["O", 0.3395, 0.585, 0.896], ["O", 0.6205, 0.8688, 0.6986], ["O", 0.3932, 0.9249, 0.1278], ["Ti", 0.5983, 0.2922, 0.9836], ["O", 0.8382, 0.2321, 0.2724], ["Ga", 0.4783, 0.9116, 0.6321], ["O", 0.0789, 0.2577, 0.6423], ["O", 0.5131, 0.1385, 0.9927], ["Ga", 0.7532, 0.6327, 0.2001], ["O", 0.6978, 0.4175, 0.698], ["Ga", 0.047, 0.4148, 0.0884], ["O", 0.1536, 0.8878, 0.7573], ["O", 0.1795, 0.0245, 0.027], ["N", 0.7867, 0.4911, 0.1286], ["N", 0.3765, 0.8074, 0.7207], ["O", 0.3944, 0.9925, 0.9026], ["O", 0.4811, 0.7762, 0.9614], ["O", 0.6093, 0.6249, 0.292], ["Ga", 0.9038, 0.1303, 0.89], ["Ga", 0.4495, 0.6907, 0.8248], ["Ti", 0.1628, 0.6297, 0.9118], ["Ga", 0.4018, 0.5026, 0.0201], ["O", 0.1507, 0.2603, 0.3622], ["Ga", 0.8559, 0.7231, 0.9377], ["O", 0.9457, 0.3118, 0.476], ["N", 0.5576, 0.2866, 0.5514], ["Ti", 0.0004, 0.2303, 0.3264], ["O", 0.0165, 0.7254, 0.9333], ["O", 0.3893, 0.4465, 0.6784], ["O", 0.9677, 0.0873, 0.4398], ["Ti", 0.9191, 0.9477, 0.5138], ["Ga", 0.184, 0.5618, 0.4355], ["O", 0.9698, 0.8469, 0.3863], ["O", 0.6353, 0.8613, 0.3091], ["Ga", 0.1733, 0.1778, 0.97], ["O", 0.5366, 0.7719, 0.5196], ["O", 0.0487, 0.2036, 0.885]]}, "run_times": ["r²SCAN and HSE06 on the channel's crystal in our DFT code (8 atoms): 8 s on 16 vCPUs (Intel Xeon).", "melt, quench and vibrations of the glass with PET-MAD, 6 runs (118 atoms): 2,036 to 2,342 s each on 4 vCPUs (AMD EPYC).", "r²SCAN relaxation of the glass in our DFT code, 6 runs (118 atoms): 258 to 936 s each on 16 vCPUs (Intel Xeon).", "levels of the glass in our DFT code, once with HSE06 and twice with dielectric-dependent PBE0, 6 runs (118 atoms): 484 to 1,253 s each on 16 vCPUs (AMD EPYC, Intel Xeon).", "melt and quench of the insulator on the channel with PET-MAD, 10 runs (284 atoms): 978 to 1,568 s each on 16 vCPUs (AMD EPYC).", "r²SCAN relaxation of the stack in our DFT code, 10 runs (380 atoms): 224 to 611 s each on 16 vCPUs (Intel Xeon)."]}